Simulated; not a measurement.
{"formula": "AuSbF6", "space_group": "P-1", "property": "band gap under pressure", "method": {"name": "r²SCAN, from cells of slightly less and more volume with the shape and atoms relaxed, at 0 K", "program": "dft", "known_error": "In our tests of r²SCAN on nine mostly stiff crystals without moments, the gap's dE/d ln V was on average 1.0 eV from the measured one and its dE/dP 7 meV per GPa, though a soft crystal's error per GPa can be many times that."}, "notes": ["The slopes leave out spin–orbit coupling, which can change them.", "The remaining notes are on the crystal's structure and ground state.", "In our tests on compounds of Rh, Ir, Pd, Pt or Au with oxygen or a halogen, the gap in r²SCAN was typically 30 to 50% narrower than HSE06's, which may itself be too wide.", "With spin–orbit coupling a gap in r²SCAN is usually too narrow, so it needn't be nearer the real one than the gap without."], "caution": "Some of these results are doubtful; see the notes after them.", "values": {"gap_slope_with_pressure_meV_per_GPa": null, "gap_slope_with_log_volume_eV": 1.84, "least_direct_gap_slope_with_log_volume_eV": 1.5, "hydrostatic_bulk_modulus_GPa": null}, "structure": {"cell": {"a": 5.045, "b": 4.987, "c": 6.756, "alpha": 60.6, "beta": 76.05, "gamma": 62.41}, "sites": [["Au", "1a", 0, 0, 0], ["Sb", "1f", 0.5, 0, 0.5], ["F", "2i", 0.2156, 0.1073, 0.3084], ["F", "2i", 0.1811, 0.2103, 0.6747], ["F", "2i", 0.5232, 0.4157, 0.3031]], "relaxed_in": "r²SCAN", "starting_structure": "a calculated one, made by putting other elements into a structure from the Materials Project or the Crystallography Open Database and relaxing it with the learned potential PET-OMat"}, "ground_state": {"method": "r²SCAN", "program": "dft", "energy_above_hull_meV_per_atom": 50, "band_gap_eV": 1.84, "band_gap_with_spin_orbit_eV": 1.6, "magnetic_order": "none"}, "notes_on_the_results": {"notes": ["With 2% less and more volume (steps of 0.02 in ln V), and the shape and atoms relaxed, the pressure changes by +0.30 and −0.24 GPa, which is a bulk modulus of 13.6 GPa. Each 1% of volume changes a by 0.43%, b by 0.57% and c by −0.04%, and the angles too. Since layers, chains and molecules are too easily squeezed without dispersion forces, that modulus can't be trusted, and nor can a slope per GPa, so neither counts as a result.", "The r²SCAN gap changes by −38 meV when squeezed and by +36 meV when stretched, so dE/d ln V is 1.84 eV and dE/dP is −135.7 meV per GPa.", "The least direct gap changes by −31 meV when squeezed and by +29 meV when stretched, so its dE/d ln V is 1.50 eV and its dE/dP is −110.5 meV per GPa.", "The remaining notes are on the crystal's structure and ground state.", "The crystal's relaxation moved far from the starting structure."]}, "run_times": {"this_property": ["r²SCAN relaxation in a fixed cell, 11 runs (8 atoms, 320 k-points): from 7 s (1 step) to 23 s (5 steps) on 16 vCPUs, summing to 2.5 min.", "r²SCAN single point with band energies, 3 runs (8 atoms, 75 k-points): from 8 s (bands at 76 k-points) to 12 s (bands at 116 k-points) on 4 vCPUs (AMD EPYC), summing to 31 s.", "Together these used 42 vCPU-minutes."]}}